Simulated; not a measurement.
{"formula": "Li2EuGeS4", "space_group": "I-42m", "property": "formation and cohesive energy", "units": {"formation energy": "eV per atom", "cohesive energy": "eV per atom"}, "notes": ["The measured volume is a single paper's, mostly at room temperature, and other papers' can differ from it by 1 or 2%.", "These energies are for 0 K, without zero-point motion, and without spin–orbit coupling unless their method names it.", "The starting structure is a measured one from the Crystallography Open Database, with 8 atoms in the primitive cell.", "Each ground state has the lowest of a few collinear magnetic orders, which needn't be the real crystal's.", "A method without structure_from relaxed the crystal itself. Its time sums all of its runs on this crystal, with any search of magnetic orders. A method with structure_from starts from that ground state, whose runs its time leaves out, and so does one with relaxed_again_from, which then relaxes the crystal by its own method. Runs on elements and free atoms, which many crystals share, are mostly left out too. Machines differ, so like runs' times can differ severalfold. K-points are counted before symmetry."], "notes_on_several_methods": [{"methods": ["LDA", "PBE in VASP 6.6.1", "PBEsol", "optB86b-vdW", "optB88-vdW", "rev-vdW-DF2", "rVV10", "vdW-DF-cx", "vdW-DF2", "vdW-DF3-opt2"], "note": "The ground state's runs didn't search the filling of the open d or f shell, so a state of lower energy, perhaps with a gap, may have been missed."}], "calculated": {"the local density approximation": [{"method": "LDA", "program": "our DFT code", "notes": ["Its PAW files were made for PBE, and in tests two programs' LDA formation energies typically differed by 0.01 eV per atom, and by 0.02 in oxides."], "values": {"formation energy": -1.308}, "volume_above_measured_percent": -8.4, "magnetic_order": "antiferromagnetic, undecided", "vCPU_hours": 1.7, "longest_run": "Our DFT code, LDA single point with band energies (32 atoms, 144 k-points, bands at 63 k-points, spin-polarised): 3.0 min on 16 vCPUs (Intel Xeon)"}], "GGAs": [{"method": "BLYP", "program": "our DFT code", "values": {"formation energy": -1.297}, "volume_above_measured_percent": 7.4, "magnetic_order": "antiferromagnetic, undecided", "vCPU_hours": 0.39, "longest_run": "Our DFT code, BLYP single point with band energies (16 atoms, 108 k-points, bands at 121 k-points, spin-polarised): 24 s on 16 vCPUs (AMD EPYC)"}, {"method": "PBE", "program": "VASP 6.6.1", "values": {"formation energy": -1.232}, "volume_above_measured_percent": 0.9, "magnetic_order": "ferromagnetic, undecided"}, {"method": "PBE", "program": "our DFT code", "values": {"formation energy": -1.24}, "volume_above_measured_percent": 0.9, "magnetic_order": "antiferromagnetic, undecided", "vCPU_hours": 0.87, "longest_run": "Our DFT code, PBE single point with band energies (16 atoms, 256 k-points, bands at 134 k-points, spin-polarised): 73 s on 16 vCPUs (Intel Xeon)"}, {"method": "PBEsol", "program": "our DFT code", "values": {"formation energy": -1.266}, "volume_above_measured_percent": -4.6, "magnetic_order": "antiferromagnetic, undecided", "vCPU_hours": 0.96, "longest_run": "Our DFT code, PBEsol single point with band energies (32 atoms, 144 k-points, bands at 59 k-points, spin-polarised): 65 s on 16 vCPUs (AMD EPYC)"}, {"method": "PBEsol", "program": "VASP 6.6.1", "values": {"formation energy": -1.258}, "volume_above_measured_percent": -4.7, "magnetic_order": "ferromagnetic, undecided"}, {"method": "revPBE", "program": "our DFT code", "values": {"formation energy": -1.183}, "volume_above_measured_percent": 4.8, "magnetic_order": "antiferromagnetic, undecided", "vCPU_hours": 0.44, "longest_run": "Our DFT code, revPBE single point with band energies (16 atoms, 108 k-points, bands at 134 k-points, spin-polarised): 29 s on 16 vCPUs (AMD EPYC)"}, {"method": "RPBE", "program": "our DFT code", "values": {"formation energy": -1.177}, "volume_above_measured_percent": 6.1, "magnetic_order": "ferromagnetic, undecided", "vCPU_hours": 0.27, "longest_run": "Our DFT code, RPBE single point with band energies (8 atoms, 6×6×6 k-mesh, bands at 27 k-points, spin-polarised): 32 s on 4 vCPUs (AMD EPYC)"}], "GGAs with dispersion forces": [{"method": "BEEF-vdW", "program": "VASP 6.6.1", "values": {"formation energy": -1.282}, "volume_above_measured_percent": 3.2, "magnetic_order": "ferromagnetic, undecided"}, {"method": "optB86b-vdW", "program": "VASP 6.6.1", "values": {"formation energy": -1.312}, "volume_above_measured_percent": -2.3, "magnetic_order": "ferromagnetic, undecided"}, {"method": "optB88-vdW", "program": "VASP 6.6.1", "values": {"formation energy": -1.352}, "volume_above_measured_percent": -0.7, "magnetic_order": "ferromagnetic, undecided"}, {"method": "PBE+D3", "program": "our DFT code", "values": {"formation energy": -1.319}, "volume_above_measured_percent": -4.6, "magnetic_order": "antiferromagnetic, undecided", "vCPU_hours": 0.72, "longest_run": "Our DFT code, PBE+D3 single point with band energies (16 atoms, 288 k-points, bands at 149 k-points, spin-polarised): 72 s on 16 vCPUs (Intel Xeon)"}, {"method": "rev-vdW-DF2", "program": "VASP 6.6.1", "values": {"formation energy": -1.309}, "volume_above_measured_percent": -2.0, "magnetic_order": "ferromagnetic, undecided"}, {"method": "revPBE+D3", "program": "our DFT code", "values": {"formation energy": -1.357}, "volume_above_measured_percent": -6.3, "magnetic_order": "antiferromagnetic, undecided", "vCPU_hours": 0.94, "longest_run": "Our DFT code, revPBE+D3 single point (32 atoms, 144 k-points, spin-polarised): 55 s on 16 vCPUs (Intel Xeon)"}, {"method": "rVV10", "program": "VASP 6.6.1", "values": {"formation energy": -1.305}, "volume_above_measured_percent": 0.3, "magnetic_order": "ferromagnetic, undecided"}, {"method": "vdW-DF-cx", "program": "VASP 6.6.1", "values": {"formation energy": -1.297}, "volume_above_measured_percent": -3.3, "magnetic_order": "ferromagnetic, undecided"}, {"method": "vdW-DF2", "program": "VASP 6.6.1", "values": {"formation energy": -1.376}, "volume_above_measured_percent": 7.5, "magnetic_order": "ferromagnetic, undecided"}, {"method": "vdW-DF3-opt2", "program": "VASP 6.6.1", "values": {"formation energy": -1.312}, "volume_above_measured_percent": -2.7, "magnetic_order": "ferromagnetic, undecided"}], "meta-GGAs": [{"method": "LAK", "program": "VASP 6.6.1", "values": {"formation energy": -1.409}, "volume_above_measured_percent": 2.9, "magnetic_order": "ferromagnetic, undecided"}, {"method": "r²SCAN", "program": "our DFT code", "values": {"formation energy": -1.415, "cohesive energy": 4.04}, "volume_above_measured_percent": -0.3, "magnetic_order": "antiferromagnetic, undecided", "vCPU_hours": 0.44, "longest_run": "Our DFT code, r²SCAN single point (16 atoms, 108 k-points, spin-polarised): 52 s on 4 vCPUs (AMD EPYC)"}, {"method": "r²SCAN", "program": "VASP 6.6.1", "values": {"formation energy": -1.414, "cohesive energy": 4.04}, "volume_above_measured_percent": -0.4, "magnetic_order": "ferromagnetic, undecided"}, {"method": "r²SCAN+D3", "program": "our DFT code", "values": {"formation energy": -1.445}, "volume_above_measured_percent": -2.6, "magnetic_order": "antiferromagnetic, undecided", "vCPU_hours": 0.41, "longest_run": "Our DFT code, r²SCAN+D3 single point (16 atoms, 48 k-points, spin-polarised, light settings): 32 s on 4 vCPUs (AMD EPYC)"}, {"method": "r²SCAN+D4", "program": "our DFT code", "values": {"formation energy": -1.43}, "volume_above_measured_percent": -1.7, "magnetic_order": "antiferromagnetic, undecided", "vCPU_hours": 0.41, "longest_run": "Our DFT code, r²SCAN+D4 single point (8 atoms, 256 k-points, spin-polarised): 38 s on 4 vCPUs (AMD EPYC)"}, {"method": "r²SCAN+rVV10", "program": "our DFT code", "values": {"formation energy": -1.428, "cohesive energy": 4.18}, "volume_above_measured_percent": -2.0, "magnetic_order": "antiferromagnetic, undecided", "vCPU_hours": 0.43, "longest_run": "Our DFT code, r²SCAN+rVV10 single point with band energies (16 atoms, 128 k-points, bands at 58 k-points, spin-polarised): 28 s on 16 vCPUs (Intel Xeon)"}], "hybrid functionals": [{"method": "B3LYP", "program": "our DFT code", "values": {"formation energy": -1.425}, "volume_above_measured_percent": 5.6, "magnetic_order": "antiferromagnetic, undecided", "vCPU_hours": 3.7, "longest_run": "Our DFT code, B3LYP single point (16 atoms, 32 k-points, spin-polarised): 3.8 min on 16 vCPUs (Intel Xeon)", "notes_on_the_results": {"notes": ["Its formation energy is from bcc Li (space group Im-3m), distorted bcc Eu (space group Cmme, antiferromagnetic in the lowest state that our search found in B3LYP), Ge (space group Fd-3m) and orthorhombic S₈ (space group Fddd)."]}}, {"method": "HSE06", "program": "our DFT code", "values": {"formation energy": -1.366}, "volume_above_measured_percent": 0.9, "magnetic_order": "antiferromagnetic, undecided", "vCPU_hours": 2.8, "longest_run": "Our DFT code, HSE06 single point (16 atoms, 32 k-points, spin-polarised): 3.8 min on 16 vCPUs (Intel Xeon)", "notes_on_the_results": {"notes": ["Its formation energy is from bcc Li (space group Im-3m), distorted bcc Eu (space group Cmme, antiferromagnetic in the lowest state that our search found in HSE06), Ge (space group Fd-3m) and orthorhombic S₈ (space group Fddd)."]}}, {"method": "HSE06+D3", "program": "our DFT code", "values": {"formation energy": -1.46}, "volume_above_measured_percent": -5.3, "magnetic_order": "antiferromagnetic, undecided", "vCPU_hours": 2.8, "longest_run": "Our DFT code, HSE06+D3 relaxation (16 atoms, 32 k-points, spin-polarised, 5 steps): 2.8 min on 16 vCPUs (Intel Xeon)", "notes_on_the_results": {"notes": ["Its formation energy is from bcc Li (space group Im-3m), distorted bcc Eu (space group Cmme, antiferromagnetic in the lowest state that our search found in HSE06+D3), Ge (space group Fd-3m) and orthorhombic S₈ (space group Fddd)."]}}, {"method": "HSEsol", "program": "our DFT code", "values": {"formation energy": -1.392}, "volume_above_measured_percent": -2.7, "magnetic_order": "antiferromagnetic, undecided", "vCPU_hours": 6.9, "longest_run": "Our DFT code, HSEsol relaxation (16 atoms, 32 k-points, spin-polarised, 4 steps): 12 min on 16 vCPUs (Intel Xeon)", "notes_on_the_results": {"notes": ["Its formation energy is from bcc Li (space group Im-3m), distorted bcc Eu (space group Cmme, antiferromagnetic in the lowest state that our search found in HSEsol), Ge (space group Fd-3m) and orthorhombic S₈ (space group Fddd)."]}}, {"method": "PBE0", "program": "our DFT code", "values": {"formation energy": -1.377}, "volume_above_measured_percent": 0.7, "magnetic_order": "antiferromagnetic, undecided", "vCPU_hours": 3.1, "longest_run": "Our DFT code, PBE0 single point (16 atoms, 32 k-points, spin-polarised): 4.3 min on 16 vCPUs (Intel Xeon)", "notes_on_the_results": {"notes": ["Its formation energy is from bcc Li (space group Im-3m), distorted bcc Eu (space group Cmme, antiferromagnetic in the lowest state that our search found in PBE0), Ge (space group Fd-3m) and orthorhombic S₈ (space group Fddd)."]}}, {"method": "r²SCAN0", "program": "our DFT code", "values": {"formation energy": -1.484}, "volume_above_measured_percent": 0.2, "magnetic_order": "antiferromagnetic", "vCPU_hours": 3.2, "longest_run": "Our DFT code, r²SCAN0 single point (16 atoms, 32 k-points, spin-polarised): 3.9 min on 16 vCPUs (Intel Xeon)", "notes_on_the_results": {"notes": ["Its formation energy is from bcc Li (space group Im-3m), distorted bcc Eu (space group Cmme, antiferromagnetic in the lowest state that our search found in r²SCAN0), Ge (space group Fd-3m) and orthorhombic S₈ (space group Fddd)."]}}, {"method": "r²SCANh", "program": "our DFT code", "values": {"formation energy": -1.446}, "volume_above_measured_percent": 0.0, "magnetic_order": "antiferromagnetic", "vCPU_hours": 2.3, "longest_run": "Our DFT code, r²SCANh single point (16 atoms, 32 k-points, spin-polarised): 1.7 min on 16 vCPUs (AMD EPYC)", "notes_on_the_results": {"notes": ["Its formation energy is from bcc Li (space group Im-3m), distorted bcc Eu (space group Cmme, antiferromagnetic in the lowest state that our search found in r²SCANh), Ge (space group Fd-3m) and orthorhombic S₈ (space group Fddd)."]}}]}, "without_a_value": [{"methods": ["AM05 in VASP"], "why": "It ran, and gave no value of this that we count. Its report says: Elemental S couldn't be calculated in AM05, so there is no formation energy."}, {"methods": ["r²SCAN in ABINIT"], "why": "It ran, and gave no value of this that we count."}, {"methods": ["SCAN in VASP"], "why": "Our set-up doesn't run it."}, {"methods": ["revTPSS in VASP"], "why": "Our set-up doesn't run it."}, {"methods": ["MS2 in VASP"], "why": "Our set-up doesn't run it."}, {"methods": ["r²SCAN-L in VASP"], "why": "Our set-up doesn't run it."}, {"methods": ["OFR2 in VASP"], "why": "Our set-up doesn't run it."}]}